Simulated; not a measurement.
{"step": "Mo(N(CH3)2)2* → Mo(CH3NCH2)(N(CH3)2)* + H*", "face": "Mo₃Si(110)", "about": "Part of a network of reactions for the thermal atomic layer deposition of Mo3Si on itself. The slab was cut from the crystal at rev-vdW-DF2's lattice (a = 4.891 Å), and is 6.7 Å thick, with its lowest 44% of atoms held and Si outermost. In rev-vdW-DF2 it had the lowest surface energy of 15 endings of 5 low-index faces that aren't polar, each in its smallest cell, at chemical potentials midway between those of the film's equilibria with its two neighbouring solids. In rev-vdW-DF2's tests of this slab with Cl, CO and an adatom, a finer k-mesh than the energies' moved an energy of adsorption by up to 0.008 eV (0.5%), a wider cell (where the site was the same) by 0.005 eV (0.3%), and more held layers by 0.05 eV (3.1%), where the percentages are of those energies' mean size.", "method": "Plane-wave PAW DFT in our DFT code. rev-vdW-DF2 made the structures and vibrations, from starts that learned potentials proposed, and r²SCAN+rVV10, optB88-vdW and RPBE are single points on those structures. optB88-vdW is close kin to rev-vdW-DF2, so their agreement shows little, and RPBE has no dispersion, so it binds large fragments too weakly. A star marks what is adsorbed. Each fragment is alone in its cell on a clean face, where a film that grows is crowded and rough. Energies are electronic, with no zero-point energy unless they say so. The slab is Mo48Si24, with its lowest 32 atoms held, in a cell of 1.35 nm² by 25 Å, with a dipole correction. Its k-mesh is 2×2 shifted for structures and 3×3 shifted for energies, which are extrapolated from a Gaussian smearing of 0.2 eV. Each energy had a search for lower electronic states. rev-vdW-DF2's also tested for a magnet, and the other methods have spin only where it found one. Wavenumbers are with the slab held still, so by the reduced mass the stretch of a bond to one of its atoms is too low, by up to about half where that atom is much the lighter. Reactants and products are each at their lowest found, and apart, from runs that aren't among those timed here. Atoms count as bonded within 1.22 times the sum of their covalent radii plus 0.1 Å, and hollows of different stacking aren't told apart.", "search": "The learned potential PET-MAD began 18 scans and 40 guesses with the bonds half made, and refined the lowest, which it also tried at 24 other places. Another learned potential climbed from 32 copies of the lowest tops. DFT tried 4 of the lowest paths, and a lower one may exist. Moves between sites and conformers are taken to be faster than the step. One calculator jumped between all these structures, which is the likely cause of any warning on its trajectory's energy.", "known_errors": ["Against 15 barriers of small molecules on Ru, Rh, Ir and NiAl, derived from measurements (three are those of functionals that match molecular beams, one of them RPBE), the mean absolute error was 0.41 eV (46% of the mean size) in rev-vdW-DF2, 0.50 (55%) in r²SCAN+rVV10, 0.35 (39%) in optB88-vdW and 0.16 (18%) in RPBE. On average rev-vdW-DF2 put the 7 from the gas 0.56 eV (77%) too low, the 5 splittings on the surface 0.29 eV (31%) too low and the 3 recombinations 0.28 eV (22%) too high. In rev-vdW-DF2, 29 differences between them of over 0.2 eV (0.87 on average) were 58% off, and 86% had the right sign. So rev-vdW-DF2 missed our pass mark (0.2 eV and 25%, with differences under 50% off and 85% right in sign). RPBE met it. Trends between faces are barely tested. No measured case had a halogen, a precursor or a large ligand, or was on Mo or a silicide.", "In all 26 whole reactions that were checked against tabulated enthalpies (of metal halides, carbonyls and RuO₄), all four methods put the way from the gaseous precursor to the film too far uphill, by a mean 1.6 to 1.9 eV a molecule (47% to 57% of the mean size). Their spread doesn't show this error, and how it's shared among the steps is unknown.", "A random 162 steps were searched again on PET-MAD alone, about three times as hard and from another seed. In rev-vdW-DF2 its top was over 0.1 eV lower (about 14% of a typical barrier) in 24, and that much higher in 11. Only 10 of the lower ones were converged saddles that lead to the products, and those were at most 0.5 eV lower.", "As a test of the program alone, VASP made r²SCAN+rVV10 single points on the same structures for 1099 steps of smaller fragments without spin. Its barriers differed from our DFT code's by a mean 0.004 eV (0.6% of their mean size), and by at most 0.03."], "outcome": "The top is a saddle that was converged on DFT's forces, with a negative curvature along its mode. DFT relaxations from its two sides gave the structures before and after it. Those could stop at 0.05 eV/Å, so either may be a shelf and no true minimum.", "top_above_the_reactants_eV": {"rev-vdW-DF2": 0.99, "r²SCAN+rVV10": 1.01, "optB88-vdW": 1.05, "RPBE": 0.79, "range": "0.26 eV, 27% of their mean size (0.06 eV without RPBE)"}, "reaction_energy_eV": {"rev-vdW-DF2": 0.15, "r²SCAN+rVV10": 0.16, "optB88-vdW": 0.22, "RPBE": 0.27, "range": "0.12 eV, 60% of their mean size (0.07 eV without RPBE)", "signs": "agree"}, "rates": {"about": "By transition-state theory, at kT/h over the highest in free energy of the top and the two sides, with no tunnelling, diffusion or count of equivalent paths. Where two fragments meet, a constant is per site, and is to be multiplied by both coverages. The adsorbate's atoms vibrate harmonically on a rigid slab, with imaginary modes and those under 50 cm⁻¹ raised to that, which understates the entropy of what is loosely bound.", "°C": [200, 300, 400], "forward": {"rev-vdW-DF2_zero_point_change_to_the_top_eV": -0.14, "rev-vdW-DF2_prefactor_over_the_top_at_300_°C_per_s": "2.0e+13", "log10_rate_constant_per_s": {"rev-vdW-DF2": [4.3, 5.9, 7.0], "r²SCAN+rVV10": [4.0, 5.7, 6.9], "optB88-vdW": [3.5, 5.3, 6.5], "RPBE": [6.3, 7.6, 8.5], "range": [2.8, 2.3, 2.0], "range_without_RPBE": [0.8, 0.6, 0.5]}}, "backward": {"rev-vdW-DF2_zero_point_change_to_the_top_eV": -0.04, "rev-vdW-DF2_prefactor_over_the_top_at_300_°C_per_s": "1.0e+14", "log10_rate_constant_per_s": {"rev-vdW-DF2": [5.4, 7.0, 8.1], "r²SCAN+rVV10": [5.3, 6.9, 8.0], "optB88-vdW": [5.5, 7.0, 8.1], "RPBE": [8.8, 9.8, 10.5], "range": [3.5, 2.9, 2.5], "range_without_RPBE": [0.2, 0.1, 0.1]}}}, "in_rev-vdW-DF2": {"apart": {"Mo(N(CH3)2)2*": "Mo to 3 Mo and 3 Si; N to 1 Si (×2)", "Mo(CH3NCH2)(N(CH3)2)*": "Mo to 3 Mo and 3 Si; N to 1 Si (×2)", "H*": "H to 3 Mo"}, "along_the_path": {"before": {"eV_against_the_top_on_the_structures_mesh": -0.87, "parting_C2–H5_Å": 1.1, "bonded": "Mo to 3 Mo and 3 Si; N to 1 Si"}, "top": {"eV_against_the_top_on_the_structures_mesh": 0.0, "parting_C2–H5_Å": 1.68, "bonded": "Mo to 3 Mo and 3 Si; H to 1 Si; N to 1 Si"}, "after": {"eV_against_the_top_on_the_structures_mesh": -0.18, "parting_C2–H5_Å": 2.56, "bonded": "Mo to 3 Mo and 3 Si; H to 1 Si; N to 1 Si"}}, "at_the_top": {"bonds_to_the_slab_Å": {"Mo1–Si(s)": [2.52, 2.87, 2.96], "Mo1–Mo(s)": [2.71, 2.96, 3.02], "H5–Si(s)": [1.83], "N6–Si(s)": [1.89]}, "own_bonds_Å": {"Mo1–C2": 2.26, "Mo1–H5": 1.77, "Mo1–N6": 2.19, "C2–N6": 1.41, "N6–C7": 1.47, "Mo1–N15": 1.99, "C11–N15": 1.46, "N15–C16": 1.46}, "bader_charge_e": -0.29, "bader_charges_e": {"Mo1": 0.96, "C2": 0.2, "N6": -1.35, "C7": 0.31, "C11": 0.33, "N15": -1.02, "C16": 0.32}, "work_function_eV": {"clean": 4.7, "with_it": 3.74}, "d_band_centre_of_the_bonded_atoms_when_clean_eV": -0.36, "largest_move_of_a_slab_atom_Å": 0.15, "wavenumbers_cm-1": "666i 45 62 69 99 117 144 152 167 192 206 214 263 279 294 332 362 406 479 512 539 685 848 901 933 1008 1042 1056 1066 1095 1100 1124 1204 1207 1210 1375 1382 1400 1416 1417 1424 1430 1434 1435 1443 1659 2867 2874 2911 2914 2920 2944 2992 3014 3018 3036 3044", "structure_Å": "Mo1 0.00 0.00 1.14; C2 -1.26 1.50 2.27; H3 -1.06 1.56 3.35; H4 -1.54 2.45 1.80; H5 0.27 1.69 1.58; N6 -2.03 0.38 1.88; C7 -2.61 -0.47 2.93; H8 -2.90 -1.44 2.49; H9 -1.87 -0.64 3.72; H10 -3.50 0.02 3.35; C11 1.83 0.61 3.55; H12 1.58 0.51 4.62; H13 1.60 1.64 3.23; H14 2.92 0.46 3.44; N15 1.10 -0.37 2.75; C16 1.40 -1.71 3.26; H17 2.47 -1.97 3.07; H18 0.77 -2.47 2.78; H19 1.23 -1.75 4.35; Mo(s) -0.80 1.16 -1.54; Mo(s) 1.22 -0.26 -1.54; Mo(s) -1.22 -1.64 -0.64; Si(s) 1.26 1.89 0.05; Si(s) 1.13 -2.41 0.06; Si(s) -2.76 0.36 0.13"}}, "run_times": ["a search for a fragment's poses with the learned potential PET-MAD (91 atoms): 709 s on 16 vCPUs (AMD EPYC).", "a search for a step's saddles with the learned potential PET-MAD (91 atoms): 1,772 s on 16 vCPUs (Intel Xeon).", "rev-vdW-DF2 search for a saddle and its ends in our DFT code, with the learned potential PET-MAD choosing the steps, 2 runs (91 atoms): 498 to 860 s each on 16 vCPUs (AMD EPYC).", "rev-vdW-DF2 relaxation of a slab in our DFT code (72 atoms): 31 s on 16 vCPUs (AMD EPYC).", "rev-vdW-DF2 single point on a slab in our DFT code, with a search for lower electronic states, 3 runs (72 to 91 atoms): 15 to 485 s each on 16 vCPUs (AMD EPYC).", "r²SCAN+rVV10 single point on a slab in our DFT code, with a search for lower electronic states, 2 runs (72 to 91 atoms): 108 to 156 s each on 16 vCPUs (AMD EPYC).", "optB88-vdW single point on a slab in our DFT code, with a search for lower electronic states, 2 runs (72 to 91 atoms): 43 to 53 s each on 16 vCPUs (AMD EPYC).", "RPBE single point on a slab in our DFT code, with a search for lower electronic states, 2 runs (72 to 91 atoms): 35 to 41 s each on 16 vCPUs (AMD EPYC).", "searches for saddles and their ends with a learned potential, and not DFT (91 atoms): 23 s on one shared H100.", "rev-vdW-DF2 force constants of an adsorbate by finite differences in our DFT code, 4 runs (91 atoms): 376 to 1,748 s each on 16 vCPUs (AMD EPYC, Intel Xeon)."]}